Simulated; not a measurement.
{"formula": "CaCrF5", "space_group": "C2/c", "property": "refractive index and optical absorption", "method": {"name": "r²SCAN+U by independent particles, moved to HSE06's gap, without excitons, local fields, phonons or spin–orbit coupling", "program": "dft", "known_error": "We have no test on magnets, and in our tests on 54 other crystals with direct gaps over 1.2 eV, it missed the refractive index measured below the gap by 3% on average."}, "notes": ["In a magnet one shift for all transitions is crude, and those within an ion's own shell, which colour many such crystals, are missing.", "The onsets share the error of HSE06's gap. In our tests on 44 magnetic insulators of 3d metals, HSE06 missed the measured gap, mostly an edge of absorption, by 0.7 eV on average, and was usually too wide.", "Coordinates of k are in the reciprocal axes of the conventional cell.", "The remaining notes are on the crystal's structure and ground state.", "In our tests on five chlorides and bromides, the gap in r²SCAN with a U was up to 1.5 eV too narrow. We have tested no fluoride, whose gap may be several eV too narrow.", "r²SCAN+U can choose the wrong magnetic order, or give one to a crystal that really has none."], "caution": "The crystal's structure or ground state is in some doubt; see the notes after the results.", "structure": {"cell": {"a": 8.965, "b": 6.46, "c": 7.534, "beta": 114.89}, "sites": [["Ca", "4e", 0, 0.4554, 0.25], ["Cr", "4a", 0, 0, 0], ["F", "4e", 0, 0.0755, 0.25], ["F", "8f", 0.0121, 0.2932, 0.9711], ["F", "8f", 0.23, 0.0216, 0.6185]], "relaxed_in": "r²SCAN+U (U = 1 eV on Cr)", "starting_structure": "a calculated one from the Open Quantum Materials Database"}, "values": {"refractive_index_at_long_wavelengths": 1.47, "electronic_permittivity": 2.15, "refractive_index_at_589_nm": 1.48, "refractive_index_at_589_nm_by_polarisation": {"along c": 1.46, "along b": 1.48, "perpendicular to the bc plane": 1.5}, "birefringence_at_long_wavelengths": 0.038, "birefringence_at_589_nm": 0.04, "abbe_number": 73, "onset_of_direct_absorption_at_1_per_μm_eV": 6.87, "onset_above_band_gap_eV": 1.69, "onset_of_direct_absorption_at_10_per_μm_eV": 8.53, "direct_absorption_at_589_nm_per_μm": 0, "efficiency_of_an_ideal_solar_cell_0.5_μm_thick_by_direct_absorption_percent": 0.0}, "ground_state": {"method": "r²SCAN+U", "program": "dft", "energy_above_hull_meV_per_atom": 7, "magnetic_order": "antiferromagnetic"}, "notes_on_the_results": {"notes": ["Every transition is moved up by 1.80 eV, which makes the least direct gap 5.18 eV, as in HSE06. That is also its band gap.", "The transition across r²SCAN+U's least direct gap, at the zone-boundary point k = (1, 0, 0), is forbidden or nearly so: its Kane energy 2|p|²/m is under 0.01 eV. No transition at that point up to 3.0 eV higher has a mean Kane energy of 1 eV.", "Direct absorption that is under 1 per μm, but can still matter in a thick piece, begins at the least direct gap of 5.18 eV.", "Some polarisation reaches 1 per μm at 5.89 eV, and each has done so by 7.56 eV. But they don't all reach it at once until 7.71 eV.", "Up to 12 eV, the mean ε₂, smoothed by 0.1 eV, has peaks of 0.28 at 7.7 eV, 2.7 at 9.2 eV, 2.1 at 9.9 eV and 2.3 at 10.6 eV.", "The remaining notes are on the crystal's structure and ground state.", "The crystal's relaxation moved far from the starting structure."]}, "run_times": {"this_property": ["HSE06 single point with band energies (14 atoms, 32 k-points, bands at 3 k-points, spin-polarised): 49 s on 16 vCPUs (Intel Xeon).", "r²SCAN+U single point with independent-particle optics (14 atoms, 245 k-points, 122 bands, k·p interpolation between the k-points, spin-polarised): 52 s on 16 vCPUs (AMD EPYC).", "r²SCAN+U single point with independent-particle optics (14 atoms, 245 k-points, 1 k-point for the optics, 43 empty bands, spin-polarised): 49 s on 16 vCPUs (AMD EPYC).", "Together these used 40 vCPU-minutes."]}}